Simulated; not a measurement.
{"formula": "Na(H2)(SH)", "space_group": "Pmc2_1", "property": "spin–orbit splittings at the band edges", "method": {"name": "r²SCAN with spin–orbit coupling", "program": "dft", "known_error": "In our tests on 11 semiconductors with no atom heavier than tellurium, r²SCAN's split-off energies were typically 5% under the measured ones (in Carrier and Wei, arXiv:cond-mat/0403409), while its gaps are usually too narrow, and its spin splittings have had only one test against measurement (Sakano et al., arXiv:1205.3005)."}, "notes": ["The bands, and so the gap, were made self-consistent with spin–orbit coupling, with no atom moved.", "Coordinates of k are in the reciprocal axes of the conventional cell.", "The remaining notes are on the crystal's structure and ground state.", "The gap in r²SCAN+rVV10 is typically 20 to 30% too narrow, by our tests."], "structure": {"cell": {"a": 4.022, "b": 11.619, "c": 4.015}, "sites": [["Na", "2a", 0, 0.1637, 0], ["H", "2b", 0.5, 0.0422, 0.4149], ["H", "2b", 0.5, 0.3679, 0.0762], ["H", "2b", 0.5, 0.4143, 0.9477], ["S", "2b", 0.5, 0.1543, 0.5016]], "relaxed_in": "r²SCAN+rVV10", "starting_structure": "a calculated one from the Alexandria database"}, "values": {"r²SCAN_gap_without_the_coupling_eV": 3.9, "r²SCAN_gap_with_the_coupling_eV": 3.9, "valence_top_at": "near k = (0.5, 0.42, 0)", "conduction_bottom_at": "Γ", "valence_spin_splitting_meV": 0, "valence_spin_splitting_coefficient_α_eV_Å": "under 0.05", "conduction_spin_splitting_meV": 0, "conduction_spin_splitting_coefficient_α_eV_Å": "under 0.05"}, "ground_state": {"method": "r²SCAN+rVV10", "program": "dft", "energy_above_hull_meV_per_atom": 49, "magnetic_order": "none"}, "notes_on_the_results": {"notes": ["Without the coupling, neither edge is a threefold level that lies clear of the other bands, so no split-off energy is given.", "Spins at the valence edge: the band's two branches lie within 1 meV of each other. Near the zone-boundary point k = (0.5, 0.5, 0) they have no splitting that is linear in k, or one with a coefficient under 0.05 eV Å.", "Spins at the conduction edge: the band's two branches lie within 1 meV of each other. Near Γ they have no splitting that is linear in k, or one with a coefficient under 0.05 eV Å."]}, "run_times": {"this_property": ["r²SCAN single point, 2 runs (10 atoms): 8 s (50 k-points) and 15 s (196 k-points) on 4 vCPUs (Intel Xeon).", "r²SCAN single point with band energies, 3 runs (10 atoms, 50 k-points): from 11 s (bands at 26 k-points) to 20 s (bands at 91 k-points) on 4 vCPUs (Intel Xeon), summing to 42 s.", "r²SCAN+SOC single point with band energies (10 atoms, 50 k-points, with a search for the band edges over many further k-points): 16 s on 16 vCPUs (Intel Xeon).", "Together these used 8.6 vCPU-minutes."]}}